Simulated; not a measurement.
{"formula": "Ta2O5", "space_group": "Pbam", "property": "lattice thermal conductivity", "of": {"temperature_K": 600}, "method": {"name": "the phonons' Boltzmann equation by relaxation times, with three-phonon and isotope scattering, and wave-like tunnelling between branches, on forces from r²SCAN", "program": "The DFT code and phono3py 4.13, with our own scripts for the force constants", "known_error": "In our tests near 300 K, some in PBEsol, crystals that were too anharmonic for this method or had imaginary modes came out at 0.3 to 4 times the measured value."}, "notes": ["Wavevectors q are in the reciprocal axes of the conventional cell.", "The values leave out spin–orbit coupling.", "The remaining notes are on the crystal's structure and ground state.", "In a wide-gap oxide of Ti, V, Nb, Ta, Mo or W, the gap in r²SCAN is typically 0 to 15% below the measured edge of absorption, by our tests."], "caution": "Some of these results are doubtful; see the notes after them.", "structure": {"cell": {"a": 5.604, "b": 12.122, "c": 3.564}, "sites": [["Ta", "4g", 0.1473, 0.1424, 0], ["O", "2a", 0, 0, 0], ["O", "4g", 0.1173, 0.7718, 0], ["O", "4h", 0.2363, 0.6179, 0.5]], "relaxed_in": "r²SCAN", "starting_structure": "a calculated one from the Alexandria database"}, "values": {"conductivity_W_per_m_K": null}, "ground_state": {"method": "r²SCAN", "program": "dft", "energy_above_hull_meV_per_atom": 114, "magnetic_order": "none"}, "notes_on_the_results": {"notes": ["The conductivity isn't settled, since the fitted force constants give imaginary phonons, among them one of 4i cm⁻¹ at q = (1/3, 1/3, 0) (in the Brillouin zone of Pbam), with 76% of its kinetic energy on Ta and 24% on O, which may be the fit's error or a real instability.", "With the imaginary modes simply left out, phono3py gives 2.3 W/(m K) at 600 K, as a mean over directions, with principal values from 1.6 to 2.7. That is by relaxation times and tunnelling, and without four-phonon scattering. It may be far off, and counts as no value. In our test in DFT, five real crystals with modes of up to 110i cm⁻¹ came out at 0.3 to 1.9 times their measured conductivities.", "In its harmonic spectrum, by frozen waves, a mode at Γ or on the zone's boundary is too soft, beside the calculation's noise, to be sure of its frequency or that it's real.", "The remaining notes are on the crystal's structure and ground state.", "The crystal lies 114 meV per atom above another structure of this formula, one built by analogy with a form of Nb₂O₅, in space group C2/c.", "Another structure of this formula, one from the Materials Project in space group C2/m, lies 101 meV per atom below the crystal."]}, "run_times": {"this_property": ["Drawing of randomly displaced supercells: 1 s on 4 vCPUs (AMD EPYC).", "r²SCAN single point, 76 runs: from 15 s (56 atoms, 2 k-points) to 34 s (56 atoms, 4 k-points) on 4 vCPUs (AMD EPYC), summing to 29 min.", "r²SCAN single point, 28 runs: from 9 s (70 atoms, 3 k-points) to 20 s (70 atoms, 2×2×2 k-mesh) on 16 vCPUs (AMD EPYC), summing to 5.9 min.", "r²SCAN DFPT permittivity and Born charges with their ground state (14 atoms, 48 k-points, further k-points of its own for the field's response): 11 s on 16 vCPUs (AMD EPYC).", "phono3py, harmonic phonons, after a fit of force constants to given forces (14 atoms, 585 q-points): 47 s on 16 vCPUs (Intel Xeon).", "phono3py, phonon Boltzmann transport by relaxation times with three-phonon scattering, after a fit of force constants to given forces (14 atoms, 585 q-points): 2.5 min on 16 vCPUs (Intel Xeon).", "Together these used 4.4 vCPU-hours."]}}